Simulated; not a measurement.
{"material": "amorphous In₁₆As₅Se₇₉", "family": "selector and phase-change alloys", "design": {"base": "Se", "second": "As", "second_percent": 5, "third": "In", "third_percent": 16, "fourth": null, "fourth_percent": 0}, "nominal_atomic_percent": {"As": 5.0, "In": 16.0, "Se": 79.0}, "method": "One cell of this glass, which learned potentials quenched from the melt and DFT then relaxed. One cell's values scatter about the glass's. The melts were cooled under a load, which was chosen to bring six trial glasses near their measured densities. So fast a quench leaves more disorder than a real glass has, and the composition may really crystallise or unmix. VASP then calculated the cells in r²SCAN+rVV10 at one k-point, without spin. A cell counts as relaxed if no force is over 0.15 eV/Å. A learned potential proposes how the ions follow a strain or a field, and directions in which it slides are pinned. That can leave one cell's modulus a fifth too high. The moduli are Voigt's averages, an upper bound. Neighbours are counted within 0.4 Å of the sum of their covalent radii but not across four-membered rings, and their means are over the atoms. The mean bond length averages each kind of bond's median. The formation energy is from the elements' crystals and molecules, whose runs had their own cutoff and k-meshes, with no correction. The electrons' responses are plain r²SCAN's. The spectrum is of independent electrons on a finer mesh, with the empty bands raised by HSE06's shift. Tauc's line is fitted where α is 100,000 to 400,000 per cm. The index is at 1550 nm, from that spectrum alone. The index leaves out the defects' absorption, below the Tauc gap or under 0.25 eV in r²SCAN. A nearly gapless cell's index can be a fifth from the others'.", "check_against_measurements": {"summary": "Against measurements on chalcogenide films and glasses, this method's mean error, and its root-mean-square error in a change, were: density 3% low and 4% (32 cases, and 1 with no value); Young's modulus 14% low and 20% (32 cases); index 7% high and 11% (18 cases); dielectric constant κ 4% high and 24% (8 cases, and 2 with no value); Tauc gap 22% low and 29% (27 cases). Over amorphous materials of all sorts, they were 1% high and 2% for 50 bond lengths, and 1% high and 13% for 53 coordination numbers. Between like materials the Tauc gap did no better than predicting no change. There were too few cases to judge dielectric constant κ. No formation energy or thermal conductivity was compared.", "properties": {"density": {"bar": "met", "least_change_taken_as_resolved": "10%"}, "Young's modulus": {"bar": "missed, with an error in a change of 20%, against a bar of 13% and 44% for predicting no change", "least_change_taken_as_resolved": "22%"}, "refractive index": {"bar": "missed, with an error in a change of 11%, against a bar of 3.5% and 22% for predicting no change", "least_change_taken_as_resolved": "13%"}, "mean bond length": {"bar": "missed, with an error in a change of 2.7% among films, against a bar of 2% and 22% for predicting no change", "least_change_taken_as_resolved": "4%"}, "mean coordination number": {"bar": "missed, with an error in a change of 13% (15% among films), against a bar of 10% and 69% for predicting no change", "least_change_taken_as_resolved": "17%"}}, "failed": {"Tauc gap, between like materials": "an error in a change of 29%, against a bar of 9% and 24% for predicting no change"}}, "atoms_in_the_cell": {"As": 5, "In": 17, "Se": 81}, "density_g_per_cm3": 4.84, "youngs_modulus_gpa": 20.097, "mean_coordination": 2.718, "mean_bond_length_angstrom": 2.55, "formation_energy_ev_per_atom": -0.172, "bulk_modulus_gpa": 14.789, "shear_modulus_gpa": 7.89, "failures": [], "structure_from_the_learned_potential": {"cubic_cell_side_angstrom": 14.38, "positions_angstrom": {"As": [[7.102, 6.789, 0.673], [2.167, 7.88, 9.537], [11.912, 2.87, 9.134], [6.697, 2.096, 0.382], [12.121, 10.808, 2.418]], "In": [[0.143, 10.603, 4.903], [2.121, 14.032, 12.142], [4.71, 3.799, 6.699], [8.737, 10.014, 0.803], [4.793, 5.326, 2.866], [3.032, 1.68, 9.348], [6.298, 12.865, 2.656], [4.983, 12.335, 8.74], [12.521, 0.738, 11.935], [0.715, 14.06, 1.335], [9.594, 3.333, 13.434], [8.875, 14.144, 12.947], [3.399, 2.132, 0.627], [11.329, 12.519, 5.907], [13.982, 0.369, 4.915], [2.502, 2.615, 4.431], [6.045, 9.562, 3.573]], "Se": [[1.704, 10.483, 14.095], [10.736, 11.273, 11.854], [13.048, 3.211, 11.199], [1.022, 6.886, 7.649], [9.879, 4.218, 5.635], [2.259, 10.902, 11.886], [9.711, 2.251, 10.006], [5.1, 3.543, 9.305], [4.661, 11.054, 12.086], [12.287, 5.757, 3.197], [1.632, 6.289, 11.258], [7.992, 6.31, 7.506], [0.871, 2.483, 1.679], [1.183, 13.967, 9.631], [1.786, 4.651, 8.018], [11.336, 5.193, 8.828], [9.194, 7.876, 6.322], [11.534, 0.89, 6.297], [10.441, 11.219, 8.021], [12.007, 9.812, 4.593], [1.954, 0.033, 3.683], [6.932, 3.339, 5.505], [3.186, 11.51, 5.283], [6.27, 14.363, 4.781], [10.873, 5.144, 12.132], [1.912, 2.439, 11.718], [3.413, 1.514, 6.68], [14.122, 13.468, 13.331], [12.096, 4.005, 1.509], [4.817, 5.892, 0.311], [10.141, 8.039, 1.769], [4.5, 11.107, 2.204], [4.44, 14.191, 10.594], [3.309, 5.331, 4.996], [2.544, 8.407, 2.264], [12.069, 9.527, 7.964], [7.444, 13.118, 8.184], [4.687, 2.61, 2.865], [7.779, 0.024, 1.092], [6.643, 8.955, 14.149], [6.858, 7.013, 3.151], [12.577, 0.319, 2.654], [0.119, 7.634, 12.455], [8.257, 11.061, 3.18], [10.264, 11.929, 14.079], [8.078, 2.662, 7.527], [7.27, 12.537, 11.523], [11.197, 8.151, 14.042], [7.418, 2.088, 12.444], [5.219, 10.084, 10.051], [13.948, 12.634, 6.458], [11.037, 12.989, 3.144], [10.95, 1.186, 14.034], [8.223, 3.702, 1.273], [0.071, 11.411, 2.375], [5.731, 9.158, 6.123], [11.756, 5.362, 6.519], [14.045, 4.071, 0.314], [2.785, 12.432, 7.39], [5.108, 6.727, 11.247], [6.446, 1.567, 8.779], [10.202, 14.372, 10.48], [7.863, 9.786, 6.815], [7.224, 5.792, 10.878], [12.712, 7.961, 11.041], [2.252, 9.323, 5.568], [2.918, 8.374, 14.34], [13.521, 9.847, 9.755], [0.063, 3.199, 7.521], [8.483, 7.296, 9.657], [8.59, 10.613, 11.205], [0.273, 7.932, 2.472], [9.605, 7.091, 12.694], [10.661, 2.263, 4.57], [14.345, 3.079, 5.125], [13.22, 13.981, 9.619], [4.244, 6.743, 9.013], [3.273, 13.955, 0.172], [7.716, 12.838, 5.866], [3.609, 3.598, 12.916], [0.148, 5.852, 3.679]]}}, "structure_relaxed_by_dft": {"cubic_cell_side_angstrom": 14.411, "positions_angstrom": {"As": [[7.177, 6.903, 0.67], [2.0, 7.711, 9.444], [11.854, 3.069, 9.123], [6.818, 2.277, 0.542], [11.977, 10.738, 2.503]], "In": [[0.255, 10.547, 4.678], [2.048, 14.003, 12.066], [4.807, 3.573, 6.542], [8.829, 10.097, 0.829], [4.846, 5.309, 2.785], [3.027, 1.598, 9.279], [6.438, 12.973, 2.697], [5.217, 12.271, 9.035], [12.547, 0.884, 11.858], [0.601, 13.999, 1.202], [9.684, 3.504, 13.382], [8.989, 14.319, 13.082], [3.245, 2.059, 0.54], [11.57, 12.37, 5.984], [13.977, 0.345, 4.892], [2.447, 2.581, 4.357], [6.015, 9.631, 3.577]], "Se": [[1.559, 10.381, 13.969], [10.864, 11.555, 12.016], [13.112, 3.359, 11.124], [1.015, 6.814, 7.433], [9.949, 4.161, 5.542], [2.241, 10.954, 11.802], [9.662, 2.56, 10.143], [5.15, 3.494, 9.171], [4.598, 10.993, 12.241], [12.385, 5.921, 3.084], [1.14, 6.039, 10.958], [7.84, 6.231, 7.673], [0.741, 2.417, 1.591], [1.119, 13.961, 9.492], [1.792, 4.594, 7.889], [11.378, 5.394, 8.715], [9.158, 7.697, 6.472], [11.618, 0.798, 6.375], [10.521, 11.22, 8.099], [12.114, 9.732, 4.708], [1.861, 14.399, 3.56], [7.01, 2.729, 5.409], [3.38, 11.749, 5.436], [6.034, 14.041, 5.182], [10.944, 5.384, 12.129], [1.903, 2.418, 11.647], [3.349, 1.367, 6.582], [14.027, 13.467, 13.199], [12.123, 4.088, 1.507], [4.911, 5.93, 0.249], [9.981, 7.965, 1.917], [4.5, 11.328, 2.284], [4.463, 14.238, 10.675], [3.425, 5.27, 4.977], [2.674, 8.52, 2.165], [11.988, 9.381, 8.05], [7.659, 13.087, 8.457], [4.602, 2.565, 2.756], [7.951, 0.232, 1.342], [6.664, 9.104, 14.248], [6.863, 7.073, 3.148], [12.518, 0.217, 2.638], [0.213, 7.655, 12.39], [8.278, 11.1, 3.263], [10.396, 12.106, 14.293], [8.159, 2.495, 7.493], [7.329, 12.641, 11.855], [11.182, 8.307, 14.279], [7.436, 2.168, 12.608], [5.418, 9.987, 10.322], [14.175, 12.55, 6.353], [10.992, 12.954, 3.264], [11.06, 1.368, 14.055], [8.396, 3.905, 1.267], [14.287, 11.34, 2.16], [5.731, 9.182, 6.141], [11.807, 5.383, 6.396], [14.031, 4.082, 0.223], [2.996, 12.191, 7.695], [4.742, 6.647, 11.268], [6.495, 1.48, 8.827], [10.139, 0.271, 10.498], [7.911, 9.723, 6.776], [6.954, 5.855, 11.128], [12.716, 8.413, 11.321], [2.513, 9.523, 5.384], [2.912, 8.345, 14.251], [13.654, 9.86, 9.623], [0.051, 3.124, 7.473], [8.141, 7.33, 9.799], [8.752, 10.795, 11.402], [0.414, 8.013, 2.555], [9.737, 7.347, 12.7], [10.792, 2.191, 4.592], [14.327, 3.072, 5.066], [13.206, 14.185, 9.51], [4.176, 6.677, 8.952], [3.168, 13.899, 0.102], [7.796, 12.865, 6.117], [3.623, 3.527, 12.889], [0.204, 5.897, 3.713]]}}, "run_times": ["melt and quench on a learned NEP in LAMMPS, and an anneal on PET-MAD-S 1.6, 6 runs (97 to 104 atoms): 867 to 1,014 s each on 4 vCPUs (AMD EPYC).", "r²SCAN+rVV10 relaxation in VASP, 5 runs (97 to 103 atoms): 604 to 2,028 s each on 16 vCPUs (AMD EPYC).", "a step, with no result, 3 runs: 64 to 98 s each on 16 vCPUs (AMD EPYC, Intel Xeon).", "r²SCAN+rVV10 elastic constants in VASP, 4 runs (97 to 103 atoms): 720 to 1,242 s each on 16 vCPUs (AMD EPYC, Intel Xeon).", "HSE06 levels in VASP, 3 runs (97 to 103 atoms): 206 to 338 s each on 16 vCPUs (AMD EPYC, Intel Xeon).", "r²SCAN optical spectrum in VASP, 3 runs (97 to 103 atoms): 379 to 686 s each on 16 vCPUs (AMD EPYC, Intel Xeon).", "r²SCAN+rVV10 elastic constants in VASP, with no result: 1,154 s on 16 vCPUs (AMD EPYC)."]}